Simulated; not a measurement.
{"material": "amorphous Hf₀.₈Al₀.₂O₁.₆₃N₀.₁₈ on 4H-SiC", "family": "amorphous insulators on GaN and silicon carbide", "design": {"channel": "4H-SiC", "host": "Hf", "guest": "Al", "share": 0.2, "nitrogen": 0.1}, "what": "one periodic stack of amorphous Hf₀.₈Al₀.₂O₁.₆₃N₀.₁₈ and 4H-SiC(0001), with two interfaces", "formula": "Al7Hf28C120H24N7O68Si120", "method": "Quenched from the melt with the learned potential PET-MAD, and partly relaxed in r²SCAN with the channel's inner planes held. The barriers use this stack's line-up, HSE06 edges for the channel, and dielectric-dependent PBE0 edges for the vibrating glass. The channel is two mirrored halves, whose backs are capped with hydrogen and face each other across a gap.", "check_against_measurements": {"summary": "Barriers for holes were compared with 18 photoemission values from three groups, mostly of simple oxides on GaN. A change of insulator within one group's values was 0.63 eV off, against 1.03 eV for predicting no change, but among the metal oxides alone it was hardly better than predicting no change. Barriers for electrons failed the same check (1.6 eV off, no better than no change), and oxynitrides, the interface's own dipole and the other properties are unchecked.", "properties": {"barrier for holes": {"bar": "missed, with an error in a change of 0.63 eV, where 0.5 was allowed and predicting no change gives 1.03", "least_change_taken_as_resolved": "0.65 eV"}}, "failed": {"barrier for electrons": "an error in a change of 1.63 eV, against a bar of 0.50 and 1.60 for predicting no change"}}, "known_limit": "Against 12 measured cases on GaN and SiC, ten of this method's conduction edges were within about 0.8 eV, as often high as low. MgO's was about 3 eV too low, and that of an oxide of Al and Ti 1.5 eV too high. So a change in the barrier for electrons between insulators was no better than predicting none.", "caveats": ["By our own rule, a cell is partly crystallised if its cations' strongest Bragg peak is over half a perfect crystal's. Glassy ones have 0.15 to 0.4 of it, and some lie between.", "The hybrid's gaps of these glasses can miss those of real films by about 2 eV either way. Silica's is 9.9 eV against a measured 8.9 (Afanas'ev and Stesmans, 2000), and MgO's barriers on GaN are 2.3 eV for holes and 0.1 for electrons, against a measured 1.2 and 2.8 (Supardan and colleagues, 2019)."], "against_photoemission": "This very pair wasn't compared. In the check's HfO₂ on 4H-SiC, the insulator's conduction edge over the channel's valence edge is 0.23 eV above one group's measured value, and the barrier for holes is 0.57 eV above one group's measured value. Nitrogen moves the valence edge, and this design may miss by another amount.", "quench_ps": 13.8, "partly_crystallised": false, "strongest_bragg_peak_of_the_cations": 0.324, "barriers_ev": {"electrons": 0.368, "holes": 1.884}, "r2scan_gap_at_one_k_point_ev": 2.729, "largest_force_left_ev_angstrom": 0.088, "structure_from_learned_potential": {"lattice_angstrom": [[9.228, 5.328, 0.0], [-9.228, 5.328, 0.0], [0.0, 0.0, 43.56]], "sites_fractional": [["Si", 0.0008, 0.5017, 0.6286], ["Si", 0.1703, 0.8348, 0.6277], ["Si", 0.0021, 0.0028, 0.6309], ["Si", 0.1686, 0.3365, 0.6302], ["Si", 0.3345, 0.6672, 0.6293], ["Si", 0.3389, 0.1718, 0.6307], ["Si", 0.5099, 0.5025, 0.6277], ["Si", 0.6679, 0.8328, 0.6298], ["Si", 0.4999, 0.9989, 0.6305], ["Si", 0.6686, 0.3289, 0.6277], ["Si", 0.8412, 0.6729, 0.6313], ["Si", 0.8361, 0.1665, 0.6278], ["C", 0.1686, 0.6668, 0.614], ["C", 0.3368, 0.0039, 0.6153], ["C", 0.1695, 0.1694, 0.6165], ["C", 0.3381, 0.501, 0.6156], ["C", 0.5011, 0.8335, 0.6156], ["C", 0.5038, 0.3335, 0.614], ["C", 0.6734, 0.6703, 0.6145], ["C", 0.8351, 0.9991, 0.6151], ["C", 0.6672, 0.1629, 0.6141], ["C", 0.8341, 0.5016, 0.6156], ["C", 0.0039, 0.8376, 0.6151], ["C", 0.0026, 0.3353, 0.6145], ["Si", 0.1669, 0.6665, 0.5711], ["Si", 0.3341, 0.0012, 0.5718], ["Si", 0.167, 0.1669, 0.5722], ["Si", 0.3339, 0.5, 0.5717], ["Si", 0.5001, 0.8335, 0.5718], ["Si", 0.5004, 0.3331, 0.5711], ["Si", 0.6683, 0.6676, 0.5715], ["Si", 0.8336, 0.9993, 0.5716], ["Si", 0.6663, 0.1655, 0.5712], ["Si", 0.8334, 0.5007, 0.5717], ["Si", 0.0001, 0.8341, 0.5717], ["Si", 0.0006, 0.3338, 0.5713], ["C", 0.1667, 0.5, 0.557], ["C", 0.3333, 0.8333, 0.557], ["C", 0.1667, 1.0, 0.557], ["C", 0.3333, 0.3333, 0.557], ["C", 0.5, 0.6667, 0.557], ["C", 0.5, 0.1667, 0.557], ["C", 0.6667, 0.5, 0.557], ["C", 0.8333, 0.8333, 0.557], ["C", 0.6667, 1.0, 0.557], ["C", 0.8333, 0.3333, 0.557], ["C", 0.0, 0.6667, 0.557], ["C", 0.0, 0.1667, 0.557], ["Si", 0.1667, 0.5, 0.5135], ["Si", 0.3333, 0.8333, 0.5135], ["Si", 0.1667, 1.0, 0.5135], ["Si", 0.3333, 0.3333, 0.5135], ["Si", 0.5, 0.6667, 0.5135], ["Si", 0.5, 0.1667, 0.5135], ["Si", 0.6667, 0.5, 0.5135], ["Si", 0.8333, 0.8333, 0.5135], ["Si", 0.6667, 1.0, 0.5135], ["Si", 0.8333, 0.3333, 0.5135], ["Si", 0.0, 0.6667, 0.5135], ["Si", 0.0, 0.1667, 0.5135], ["C", 0.1667, 0.6667, 0.499], ["C", 0.3333, 0.0, 0.499], ["C", 0.1667, 0.1667, 0.499], ["C", 0.3333, 0.5, 0.499], ["C", 0.5, 0.8333, 0.499], ["C", 0.5, 0.3333, 0.499], ["C", 0.6667, 0.6667, 0.499], ["C", 0.8333, 0.0, 0.499], ["C", 0.6667, 0.1667, 0.499], ["C", 0.8333, 0.5, 0.499], ["C", 0.0, 0.8333, 0.499], ["C", 0.0, 0.3333, 0.499], ["Si", 0.1667, 0.6667, 0.4557], ["Si", 0.3333, 0.0, 0.4557], ["Si", 0.1667, 0.1667, 0.4557], ["Si", 0.3333, 0.5, 0.4557], ["Si", 0.5, 0.8333, 0.4557], ["Si", 0.5, 0.3333, 0.4557], ["Si", 0.6667, 0.6667, 0.4557], ["Si", 0.8333, 0.0, 0.4557], ["Si", 0.6667, 0.1667, 0.4557], ["Si", 0.8333, 0.5, 0.4557], ["Si", 0.0, 0.8333, 0.4557], ["Si", 0.0, 0.3333, 0.4557], ["C", 1.0, 0.5, 0.4414], ["C", 0.1667, 0.8333, 0.4414], ["C", 0.0, 0.0, 0.4414], ["C", 0.1667, 0.3333, 0.4414], ["C", 0.3333, 0.6667, 0.4414], ["C", 0.3333, 0.1667, 0.4414], ["C", 0.5, 0.5, 0.4414], ["C", 0.6667, 0.8333, 0.4414], ["C", 0.5, 1.0, 0.4414], ["C", 0.6667, 0.3333, 0.4414], ["C", 0.8333, 0.6667, 0.4414], ["C", 0.8333, 0.1667, 0.4414], ["Si", 1.0, 0.5, 0.3979], ["Si", 0.1667, 0.8333, 0.3979], ["Si", 0.0, 0.0, 0.3979], ["Si", 0.1667, 0.3333, 0.3979], ["Si", 0.3333, 0.6667, 0.3979], ["Si", 0.3333, 0.1667, 0.3979], ["Si", 0.5, 0.5, 0.3979], ["Si", 0.6667, 0.8333, 0.3979], ["Si", 0.5, 1.0, 0.3979], ["Si", 0.6667, 0.3333, 0.3979], ["Si", 0.8333, 0.6667, 0.3979], ["Si", 0.8333, 0.1667, 0.3979], ["C", 0.1667, 0.6667, 0.3834], ["C", 0.3333, 0.0, 0.3834], ["C", 0.1667, 0.1667, 0.3834], ["C", 0.3333, 0.5, 0.3834], ["C", 0.5, 0.8333, 0.3834], ["C", 0.5, 0.3333, 0.3834], ["C", 0.6667, 0.6667, 0.3834], ["C", 0.8333, 0.0, 0.3834], ["C", 0.6667, 0.1667, 0.3834], ["C", 0.8333, 0.5, 0.3834], ["C", 0.0, 0.8333, 0.3834], ["C", 0.0, 0.3333, 0.3834], ["H", 0.1667, 0.6667, 0.3589], ["H", 0.3333, 0.0, 0.3589], ["H", 0.1667, 0.1667, 0.3589], ["H", 0.3333, 0.5, 0.3589], ["H", 0.5, 0.8333, 0.3589], ["H", 0.5, 0.3333, 0.3589], ["H", 0.6667, 0.6667, 0.3589], ["H", 0.8333, 0.0, 0.3589], ["H", 0.6667, 0.1667, 0.3589], ["H", 0.8333, 0.5, 0.3589], ["H", 0.0, 0.8333, 0.3589], ["H", 0.0, 0.3333, 0.3589], ["Si", 0.9928, 0.5018, 0.9985], ["Si", 0.1628, 0.8362, 0.9989], ["Si", 0.9911, 0.9994, 0.0], ["Si", 0.1587, 0.3302, 0.9987], ["Si", 0.3257, 0.6659, 0.9996], ["Si", 0.3276, 0.168, 0.9994], ["Si", 0.4917, 0.4968, 0.9995], ["Si", 0.6592, 0.8323, 0.9995], ["Si", 0.4935, 0.001, 0.9994], ["Si", 0.6575, 0.3336, 0.0016], ["Si", 0.8258, 0.6667, 0.0015], ["Si", 0.8241, 0.1678, 0.0004], ["C", 0.1604, 0.6672, 0.0139], ["C", 0.3285, 0.0018, 0.0141], ["C", 0.16, 0.1656, 0.0139], ["C", 0.3259, 0.4977, 0.0134], ["C", 0.4934, 0.8331, 0.0136], ["C", 0.4922, 0.3332, 0.0149], ["C", 0.6586, 0.6649, 0.0146], ["C", 0.8253, 0.0005, 0.0141], ["C", 0.6596, 0.1666, 0.0147], ["C", 0.8278, 0.5004, 0.0146], ["C", 0.9945, 0.8339, 0.014], ["C", 0.9941, 0.334, 0.0135], ["Si", 0.1656, 0.6667, 0.0574], ["Si", 0.3326, 0.0003, 0.0575], ["Si", 0.1657, 0.1667, 0.0575], ["Si", 0.3319, 0.4994, 0.0573], ["Si", 0.4987, 0.8332, 0.0574], ["Si", 0.4985, 0.3333, 0.058], ["Si", 0.665, 0.6661, 0.0579], ["Si", 0.8319, 0.0001, 0.0577], ["Si", 0.6655, 0.1663, 0.058], ["Si", 0.833, 0.5003, 0.0579], ["Si", 0.9994, 0.8336, 0.0577], ["Si", 0.9994, 0.3337, 0.0574], ["C", 0.1667, 0.5, 0.0721], ["C", 0.3333, 0.8333, 0.0721], ["C", 0.1667, 1.0, 0.0721], ["C", 0.3333, 0.3333, 0.0721], ["C", 0.5, 0.6667, 0.0721], ["C", 0.5, 0.1667, 0.0721], ["C", 0.6667, 0.5, 0.0721], ["C", 0.8333, 0.8333, 0.0721], ["C", 0.6667, 1.0, 0.0721], ["C", 0.8333, 0.3333, 0.0721], ["C", 0.0, 0.6667, 0.0721], ["C", 0.0, 0.1667, 0.0721], ["Si", 0.1667, 0.5, 0.1156], ["Si", 0.3333, 0.8333, 0.1156], ["Si", 0.1667, 1.0, 0.1156], ["Si", 0.3333, 0.3333, 0.1156], ["Si", 0.5, 0.6667, 0.1156], ["Si", 0.5, 0.1667, 0.1156], ["Si", 0.6667, 0.5, 0.1156], ["Si", 0.8333, 0.8333, 0.1156], ["Si", 0.6667, 1.0, 0.1156], ["Si", 0.8333, 0.3333, 0.1156], ["Si", 0.0, 0.6667, 0.1156], ["Si", 0.0, 0.1667, 0.1156], ["C", 0.1667, 0.6667, 0.1301], ["C", 0.3333, 0.0, 0.1301], ["C", 0.1667, 0.1667, 0.1301], ["C", 0.3333, 0.5, 0.1301], ["C", 0.5, 0.8333, 0.1301], ["C", 0.5, 0.3333, 0.1301], ["C", 0.6667, 0.6667, 0.1301], ["C", 0.8333, 0.0, 0.1301], ["C", 0.6667, 0.1667, 0.1301], ["C", 0.8333, 0.5, 0.1301], ["C", 0.0, 0.8333, 0.1301], ["C", 0.0, 0.3333, 0.1301], ["Si", 0.1667, 0.6667, 0.1734], ["Si", 0.3333, 0.0, 0.1734], ["Si", 0.1667, 0.1667, 0.1734], ["Si", 0.3333, 0.5, 0.1734], ["Si", 0.5, 0.8333, 0.1734], ["Si", 0.5, 0.3333, 0.1734], ["Si", 0.6667, 0.6667, 0.1734], ["Si", 0.8333, 0.0, 0.1734], ["Si", 0.6667, 0.1667, 0.1734], ["Si", 0.8333, 0.5, 0.1734], ["Si", 0.0, 0.8333, 0.1734], ["Si", 0.0, 0.3333, 0.1734], ["C", 1.0, 0.5, 0.1877], ["C", 0.1667, 0.8333, 0.1877], ["C", 0.0, 0.0, 0.1877], ["C", 0.1667, 0.3333, 0.1877], ["C", 0.3333, 0.6667, 0.1877], ["C", 0.3333, 0.1667, 0.1877], ["C", 0.5, 0.5, 0.1877], ["C", 0.6667, 0.8333, 0.1877], ["C", 0.5, 1.0, 0.1877], ["C", 0.6667, 0.3333, 0.1877], ["C", 0.8333, 0.6667, 0.1877], ["C", 0.8333, 0.1667, 0.1877], ["Si", 1.0, 0.5, 0.2312], ["Si", 0.1667, 0.8333, 0.2312], ["Si", 0.0, 0.0, 0.2312], ["Si", 0.1667, 0.3333, 0.2312], ["Si", 0.3333, 0.6667, 0.2312], ["Si", 0.3333, 0.1667, 0.2312], ["Si", 0.5, 0.5, 0.2312], ["Si", 0.6667, 0.8333, 0.2312], ["Si", 0.5, 1.0, 0.2312], ["Si", 0.6667, 0.3333, 0.2312], ["Si", 0.8333, 0.6667, 0.2312], ["Si", 0.8333, 0.1667, 0.2312], ["C", 0.1667, 0.6667, 0.2457], ["C", 0.3333, 0.0, 0.2457], ["C", 0.1667, 0.1667, 0.2457], ["C", 0.3333, 0.5, 0.2457], ["C", 0.5, 0.8333, 0.2457], ["C", 0.5, 0.3333, 0.2457], ["C", 0.6667, 0.6667, 0.2457], ["C", 0.8333, 0.0, 0.2457], ["C", 0.6667, 0.1667, 0.2457], ["C", 0.8333, 0.5, 0.2457], ["C", 0.0, 0.8333, 0.2457], ["C", 0.0, 0.3333, 0.2457], ["H", 0.1667, 0.6667, 0.2703], ["H", 0.3333, 0.0, 0.2703], ["H", 0.1667, 0.1667, 0.2703], ["H", 0.3333, 0.5, 0.2703], ["H", 0.5, 0.8333, 0.2703], ["H", 0.5, 0.3333, 0.2703], ["H", 0.6667, 0.6667, 0.2703], ["H", 0.8333, 0.0, 0.2703], ["H", 0.6667, 0.1667, 0.2703], ["H", 0.8333, 0.5, 0.2703], ["H", 0.0, 0.8333, 0.2703], ["H", 0.0, 0.3333, 0.2703], ["O", 0.271, 0.2391, 0.7821], ["Hf", 0.825, 0.0541, 0.8221], ["N", 0.6526, 0.2726, 0.8922], ["O", 0.6521, 0.3332, 0.9644], ["O", 0.1744, 0.6981, 0.9103], ["O", 0.6621, 0.8193, 0.6675], ["Hf", 0.8792, 0.4898, 0.7486], ["O", 0.6856, 0.0738, 0.7878], ["O", 0.7385, 0.1096, 0.8607], ["O", 0.3963, 0.0484, 0.7792], ["Al", 0.155, 0.1716, 0.8169], ["O", 0.173, 0.8287, 0.6648], ["N", 0.8576, 0.689, 0.6708], ["Hf", 0.5352, 0.6804, 0.8147], ["O", 0.8724, 0.6262, 0.7865], ["O", 0.9783, 0.0075, 0.9626], ["O", 0.4242, 0.9574, 0.8427], ["O", 0.1087, 0.6448, 0.7264], ["O", 0.0203, 0.9265, 0.7267], ["Hf", 0.5236, 0.3431, 0.6947], ["Hf", 0.0447, 0.7724, 0.7002], ["O", 0.1392, 0.8236, 0.8531], ["Hf", 0.2532, 0.7302, 0.8669], ["Hf", 0.6943, 0.4736, 0.8103], ["Hf", 0.2389, 0.0733, 0.748], ["O", 0.0033, 0.5043, 0.6666], ["O", 0.6352, 0.8617, 0.8407], ["Hf", 0.1068, 0.9854, 0.8766], ["O", 0.8534, 0.52, 0.9077], ["N", 0.1644, 0.841, 0.9599], ["O", 0.728, 0.8106, 0.7335], ["O", 0.8199, 0.1774, 0.9615], ["O", 0.9466, 0.3111, 0.9082], ["Hf", 0.7852, 0.3346, 0.9341], ["O", 0.7159, 0.3441, 0.7768], ["O", 0.5627, 0.2553, 0.824], ["O", 0.8595, 0.656, 0.7304], ["O", 0.9752, 0.8292, 0.9029], ["Al", 0.9892, 0.0578, 0.7056], ["O", 0.2757, 0.4575, 0.9044], ["O", 0.0841, 0.5255, 0.859], ["O", 0.4235, 0.7961, 0.7275], ["O", 0.3312, 0.1845, 0.962], ["O", 0.7148, 0.3765, 0.7181], ["Hf", 0.2781, 0.6609, 0.7611], ["Al", 0.5673, 0.9504, 0.8637], ["O", 0.2728, 0.9473, 0.7185], ["Hf", 0.3134, 0.2836, 0.9253], ["O", 0.4424, 0.8591, 0.8943], ["Hf", 0.8841, 0.8028, 0.7652], ["Hf", 0.3381, 0.9184, 0.9304], ["O", 0.9954, 0.0418, 0.8424], ["O", 0.5712, 0.5409, 0.7839], ["O", 0.6572, 0.8174, 0.9622], ["O", 0.6608, 0.3044, 0.6655], ["Hf", 0.6729, 0.5029, 0.8827], ["O", 0.9286, 0.2911, 0.8279], ["Hf", 0.164, 0.5128, 0.9345], ["Al", 0.583, 0.1665, 0.7905], ["N", 0.9831, 0.5018, 0.9585], ["Hf", 0.8573, 0.34, 0.8669], ["O", 0.4966, 0.9959, 0.6681], ["Hf", 0.3993, 0.4231, 0.7567], ["Al", 0.3384, 0.4477, 0.8675], ["O", 0.0479, 0.4576, 0.7753], ["Hf", 0.0371, 0.2736, 0.7513], ["Hf", 0.1615, 0.5095, 0.6919], ["O", 0.42, 0.2561, 0.7349], ["O", 0.2577, 0.0966, 0.8369], ["O", 0.8145, 0.6689, 0.9628], ["N", 0.3079, 0.0557, 0.9014], ["O", 0.0998, 0.9273, 0.7829], ["O", 0.7675, 0.8643, 0.7918], ["O", 0.365, 0.6157, 0.848], ["O", 0.4906, 0.0047, 0.9618], ["O", 0.3613, 0.197, 0.668], ["Hf", 0.2512, 0.9194, 0.8125], ["O", 0.5967, 0.0631, 0.724], ["O", 0.2107, 0.3375, 0.8384], ["Hf", 0.1315, 0.4627, 0.8193], ["O", 0.5384, 0.5057, 0.6652], ["O", 0.4877, 0.783, 0.7805], ["N", 0.4407, 0.3587, 0.8828], ["O", 0.8368, 0.167, 0.6651], ["Hf", 0.7562, 0.2235, 0.6989], ["Hf", 0.978, 0.1575, 0.9365], ["N", 0.1509, 0.3237, 0.9577], ["O", 0.6167, 0.5718, 0.8414], ["O", 0.3191, 0.6577, 0.6672], ["O", 0.3188, 0.5234, 0.7898], ["O", 0.6631, 0.645, 0.9081], ["O", 0.2438, 0.4742, 0.7346], ["O", 0.2179, 0.7129, 0.8032], ["O", 0.8085, 0.4878, 0.8479], ["O", 0.1433, 0.1931, 0.7267], ["O", 0.535, 0.5164, 0.7202], ["Al", 0.4236, 0.9357, 0.7046], ["O", 0.4969, 0.5003, 0.9611], ["Hf", 0.4579, 0.181, 0.8681], ["Hf", 0.6386, 0.9253, 0.7512], ["Hf", 0.6904, 0.6864, 0.6945], ["O", 0.1151, 0.1518, 0.9049], ["O", 0.3143, 0.656, 0.9617], ["O", 0.0006, 0.01, 0.6686], ["O", 0.9472, 0.3613, 0.7215], ["Al", 0.649, 0.6635, 0.9465], ["Hf", 0.9865, 0.7015, 0.9341], ["O", 0.866, 0.0959, 0.7276], ["O", 0.0053, 0.1621, 0.7903], ["O", 0.1627, 0.3526, 0.6679]]}, "structure_after_r2scan": {"lattice_angstrom": [[9.228, 5.328, 0.0], [-9.228, 5.328, 0.0], [0.0, 0.0, 43.56]], "sites_fractional": [["Si", 0.0031, 0.5027, 0.6289], ["Si", 0.1715, 0.8354, 0.6275], ["Si", 0.003, 0.0022, 0.6308], ["Si", 0.1689, 0.3348, 0.6298], ["Si", 0.3352, 0.6666, 0.6292], ["Si", 0.339, 0.1706, 0.6304], ["Si", 0.5088, 0.501, 0.6276], ["Si", 0.6684, 0.8323, 0.6297], ["Si", 0.5025, 0.9994, 0.6308], ["Si", 0.6699, 0.3288, 0.6275], ["Si", 0.8416, 0.6714, 0.6311], ["Si", 0.8377, 0.1663, 0.6276], ["C", 0.1697, 0.6671, 0.6141], ["C", 0.3387, 0.0036, 0.6155], ["C", 0.17, 0.1684, 0.6163], ["C", 0.3382, 0.5004, 0.6155], ["C", 0.5017, 0.8334, 0.6158], ["C", 0.5045, 0.333, 0.614], ["C", 0.6731, 0.6691, 0.6147], ["C", 0.8358, 0.9986, 0.6151], ["C", 0.6686, 0.1629, 0.6142], ["C", 0.8357, 0.5009, 0.6156], ["C", 0.0044, 0.8369, 0.615], ["C", 0.0035, 0.3357, 0.6146], ["Si", 0.1671, 0.6664, 0.5711], ["Si", 0.3346, 0.0011, 0.5718], ["Si", 0.1671, 0.1667, 0.5721], ["Si", 0.334, 0.5, 0.5717], ["Si", 0.5001, 0.8334, 0.5718], ["Si", 0.5005, 0.3329, 0.5711], ["Si", 0.6683, 0.6674, 0.5715], ["Si", 0.8336, 0.9991, 0.5716], ["Si", 0.6663, 0.1653, 0.5711], ["Si", 0.8337, 0.5005, 0.5717], ["Si", 0.0001, 0.834, 0.5717], ["Si", 0.0007, 0.334, 0.5713], ["C", 0.1667, 0.5, 0.557], ["C", 0.3333, 0.8333, 0.557], ["C", 0.1667, 1.0, 0.557], ["C", 0.3333, 0.3333, 0.557], ["C", 0.5, 0.6667, 0.557], ["C", 0.5, 0.1667, 0.557], ["C", 0.6667, 0.5, 0.557], ["C", 0.8333, 0.8333, 0.557], ["C", 0.6667, 1.0, 0.557], ["C", 0.8333, 0.3333, 0.557], ["C", 0.0, 0.6667, 0.557], ["C", 0.0, 0.1667, 0.557], ["Si", 0.1667, 0.5, 0.5135], ["Si", 0.3333, 0.8333, 0.5135], ["Si", 0.1667, 1.0, 0.5135], ["Si", 0.3333, 0.3333, 0.5135], ["Si", 0.5, 0.6667, 0.5135], ["Si", 0.5, 0.1667, 0.5135], ["Si", 0.6667, 0.5, 0.5135], ["Si", 0.8333, 0.8333, 0.5135], ["Si", 0.6667, 1.0, 0.5135], ["Si", 0.8333, 0.3333, 0.5135], ["Si", 0.0, 0.6667, 0.5135], ["Si", 0.0, 0.1667, 0.5135], ["C", 0.1667, 0.6667, 0.499], ["C", 0.3333, 0.0, 0.499], ["C", 0.1667, 0.1667, 0.499], ["C", 0.3333, 0.5, 0.499], ["C", 0.5, 0.8333, 0.499], ["C", 0.5, 0.3333, 0.499], ["C", 0.6667, 0.6667, 0.499], ["C", 0.8333, 0.0, 0.499], ["C", 0.6667, 0.1667, 0.499], ["C", 0.8333, 0.5, 0.499], ["C", 0.0, 0.8333, 0.499], ["C", 0.0, 0.3333, 0.499], ["Si", 0.1667, 0.6667, 0.4557], ["Si", 0.3333, 0.0, 0.4557], ["Si", 0.1667, 0.1667, 0.4557], ["Si", 0.3333, 0.5, 0.4557], ["Si", 0.5, 0.8333, 0.4557], ["Si", 0.5, 0.3333, 0.4557], ["Si", 0.6667, 0.6667, 0.4557], ["Si", 0.8333, 0.0, 0.4557], ["Si", 0.6667, 0.1667, 0.4557], ["Si", 0.8333, 0.5, 0.4557], ["Si", 0.0, 0.8333, 0.4557], ["Si", 0.0, 0.3333, 0.4557], ["C", 1.0, 0.5, 0.4414], ["C", 0.1667, 0.8333, 0.4414], ["C", 0.0, 0.0, 0.4414], ["C", 0.1667, 0.3333, 0.4414], ["C", 0.3333, 0.6667, 0.4414], ["C", 0.3333, 0.1667, 0.4414], ["C", 0.5, 0.5, 0.4414], ["C", 0.6667, 0.8333, 0.4414], ["C", 0.5, 1.0, 0.4414], ["C", 0.6667, 0.3333, 0.4414], ["C", 0.8333, 0.6667, 0.4414], ["C", 0.8333, 0.1667, 0.4414], ["Si", 1.0, 0.5, 0.3979], ["Si", 0.1667, 0.8333, 0.3979], ["Si", 0.0, 0.0, 0.3979], ["Si", 0.1667, 0.3333, 0.3979], ["Si", 0.3333, 0.6667, 0.3979], ["Si", 0.3333, 0.1667, 0.3979], ["Si", 0.5, 0.5, 0.3979], ["Si", 0.6667, 0.8333, 0.3979], ["Si", 0.5, 1.0, 0.3979], ["Si", 0.6667, 0.3333, 0.3979], ["Si", 0.8333, 0.6667, 0.3979], ["Si", 0.8333, 0.1667, 0.3979], ["C", 0.1667, 0.6667, 0.3834], ["C", 0.3333, 0.0, 0.3834], ["C", 0.1667, 0.1667, 0.3834], ["C", 0.3333, 0.5, 0.3834], ["C", 0.5, 0.8333, 0.3834], ["C", 0.5, 0.3333, 0.3834], ["C", 0.6667, 0.6667, 0.3834], ["C", 0.8333, 0.0, 0.3834], ["C", 0.6667, 0.1667, 0.3834], ["C", 0.8333, 0.5, 0.3834], ["C", 0.0, 0.8333, 0.3834], ["C", 0.0, 0.3333, 0.3834], ["H", 0.1667, 0.6667, 0.3589], ["H", 0.3333, 0.0, 0.3589], ["H", 0.1667, 0.1667, 0.3589], ["H", 0.3333, 0.5, 0.3589], ["H", 0.5, 0.8333, 0.3589], ["H", 0.5, 0.3333, 0.3589], ["H", 0.6667, 0.6667, 0.3589], ["H", 0.8333, 0.0, 0.3589], ["H", 0.6667, 0.1667, 0.3589], ["H", 0.8333, 0.5, 0.3589], ["H", 0.0, 0.8333, 0.3589], ["H", 0.0, 0.3333, 0.3589], ["Si", 0.9956, 0.4998, 0.9988], ["Si", 0.1662, 0.8342, 0.9985], ["Si", 0.9941, 0.998, 0.0003], ["Si", 0.1615, 0.3288, 0.9991], ["Si", 0.3284, 0.6655, 0.9997], ["Si", 0.3303, 0.1663, 0.9998], ["Si", 0.4939, 0.4953, 0.0001], ["Si", 0.6615, 0.8307, 0.9994], ["Si", 0.497, 0.0004, 0.9994], ["Si", 0.6608, 0.3331, 0.0016], ["Si", 0.829, 0.6656, 0.0017], ["Si", 0.8278, 0.1656, 0.0003], ["C", 0.1632, 0.6658, 0.0141], ["C", 0.3313, 0.0006, 0.0139], ["C", 0.1627, 0.1643, 0.0142], ["C", 0.3287, 0.4975, 0.0134], ["C", 0.4961, 0.8323, 0.0135], ["C", 0.4951, 0.3321, 0.015], ["C", 0.6611, 0.6636, 0.0145], ["C", 0.8275, 0.9984, 0.0142], ["C", 0.6631, 0.1661, 0.0144], ["C", 0.8303, 0.4997, 0.0147], ["C", 0.9974, 0.8327, 0.0139], ["C", 0.9966, 0.3322, 0.0137], ["Si", 0.1659, 0.6664, 0.0573], ["Si", 0.3329, 1.0, 0.0574], ["Si", 0.166, 0.1663, 0.0576], ["Si", 0.3322, 0.4993, 0.0574], ["Si", 0.4991, 0.8331, 0.0573], ["Si", 0.499, 0.3331, 0.0581], ["Si", 0.6653, 0.6658, 0.0579], ["Si", 0.832, 0.9997, 0.0576], ["Si", 0.6659, 0.1661, 0.0578], ["Si", 0.8334, 0.5001, 0.0579], ["Si", 0.0001, 0.8334, 0.0576], ["Si", 0.9997, 0.3333, 0.0574], ["C", 0.1667, 0.5, 0.0721], ["C", 0.3333, 0.8333, 0.0721], ["C", 0.1667, 1.0, 0.0721], ["C", 0.3333, 0.3333, 0.0721], ["C", 0.5, 0.6667, 0.0721], ["C", 0.5, 0.1667, 0.0721], ["C", 0.6667, 0.5, 0.0721], ["C", 0.8333, 0.8333, 0.0721], ["C", 0.6667, 1.0, 0.0721], ["C", 0.8333, 0.3333, 0.0721], ["C", 0.0, 0.6667, 0.0721], ["C", 0.0, 0.1667, 0.0721], ["Si", 0.1667, 0.5, 0.1156], ["Si", 0.3333, 0.8333, 0.1156], ["Si", 0.1667, 1.0, 0.1156], ["Si", 0.3333, 0.3333, 0.1156], ["Si", 0.5, 0.6667, 0.1156], ["Si", 0.5, 0.1667, 0.1156], ["Si", 0.6667, 0.5, 0.1156], ["Si", 0.8333, 0.8333, 0.1156], ["Si", 0.6667, 1.0, 0.1156], ["Si", 0.8333, 0.3333, 0.1156], ["Si", 0.0, 0.6667, 0.1156], ["Si", 0.0, 0.1667, 0.1156], ["C", 0.1667, 0.6667, 0.1301], ["C", 0.3333, 0.0, 0.1301], ["C", 0.1667, 0.1667, 0.1301], ["C", 0.3333, 0.5, 0.1301], ["C", 0.5, 0.8333, 0.1301], ["C", 0.5, 0.3333, 0.1301], ["C", 0.6667, 0.6667, 0.1301], ["C", 0.8333, 0.0, 0.1301], ["C", 0.6667, 0.1667, 0.1301], ["C", 0.8333, 0.5, 0.1301], ["C", 0.0, 0.8333, 0.1301], ["C", 0.0, 0.3333, 0.1301], ["Si", 0.1667, 0.6667, 0.1734], ["Si", 0.3333, 0.0, 0.1734], ["Si", 0.1667, 0.1667, 0.1734], ["Si", 0.3333, 0.5, 0.1734], ["Si", 0.5, 0.8333, 0.1734], ["Si", 0.5, 0.3333, 0.1734], ["Si", 0.6667, 0.6667, 0.1734], ["Si", 0.8333, 0.0, 0.1734], ["Si", 0.6667, 0.1667, 0.1734], ["Si", 0.8333, 0.5, 0.1734], ["Si", 0.0, 0.8333, 0.1734], ["Si", 0.0, 0.3333, 0.1734], ["C", 1.0, 0.5, 0.1877], ["C", 0.1667, 0.8333, 0.1877], ["C", 0.0, 0.0, 0.1877], ["C", 0.1667, 0.3333, 0.1877], ["C", 0.3333, 0.6667, 0.1877], ["C", 0.3333, 0.1667, 0.1877], ["C", 0.5, 0.5, 0.1877], ["C", 0.6667, 0.8333, 0.1877], ["C", 0.5, 1.0, 0.1877], ["C", 0.6667, 0.3333, 0.1877], ["C", 0.8333, 0.6667, 0.1877], ["C", 0.8333, 0.1667, 0.1877], ["Si", 1.0, 0.5, 0.2312], ["Si", 0.1667, 0.8333, 0.2312], ["Si", 0.0, 0.0, 0.2312], ["Si", 0.1667, 0.3333, 0.2312], ["Si", 0.3333, 0.6667, 0.2312], ["Si", 0.3333, 0.1667, 0.2312], ["Si", 0.5, 0.5, 0.2312], ["Si", 0.6667, 0.8333, 0.2312], ["Si", 0.5, 1.0, 0.2312], ["Si", 0.6667, 0.3333, 0.2312], ["Si", 0.8333, 0.6667, 0.2312], ["Si", 0.8333, 0.1667, 0.2312], ["C", 0.1667, 0.6667, 0.2457], ["C", 0.3333, 0.0, 0.2457], ["C", 0.1667, 0.1667, 0.2457], ["C", 0.3333, 0.5, 0.2457], ["C", 0.5, 0.8333, 0.2457], ["C", 0.5, 0.3333, 0.2457], ["C", 0.6667, 0.6667, 0.2457], ["C", 0.8333, 0.0, 0.2457], ["C", 0.6667, 0.1667, 0.2457], ["C", 0.8333, 0.5, 0.2457], ["C", 0.0, 0.8333, 0.2457], ["C", 0.0, 0.3333, 0.2457], ["H", 0.1667, 0.6667, 0.2703], ["H", 0.3333, 0.0, 0.2703], ["H", 0.1667, 0.1667, 0.2703], ["H", 0.3333, 0.5, 0.2703], ["H", 0.5, 0.8333, 0.2703], ["H", 0.5, 0.3333, 0.2703], ["H", 0.6667, 0.6667, 0.2703], ["H", 0.8333, 0.0, 0.2703], ["H", 0.6667, 0.1667, 0.2703], ["H", 0.8333, 0.5, 0.2703], ["H", 0.0, 0.8333, 0.2703], ["H", 0.0, 0.3333, 0.2703], ["O", 0.2854, 0.2237, 0.7831], ["Hf", 0.8351, 0.0444, 0.8226], ["N", 0.6603, 0.2642, 0.8934], ["O", 0.6581, 0.3347, 0.9642], ["O", 0.1732, 0.6851, 0.9098], ["O", 0.6616, 0.817, 0.6674], ["Hf", 0.8791, 0.4724, 0.7488], ["O", 0.6939, 0.0626, 0.7887], ["O", 0.7411, 0.0896, 0.8623], ["O", 0.4057, 0.0357, 0.7798], ["Al", 0.1689, 0.1632, 0.8174], ["O", 0.1745, 0.8316, 0.6646], ["N", 0.8547, 0.6825, 0.6709], ["Hf", 0.5283, 0.6566, 0.8158], ["O", 0.872, 0.6124, 0.787], ["O", 0.9835, 0.0058, 0.9629], ["O", 0.4257, 0.929, 0.8424], ["O", 0.1178, 0.632, 0.7264], ["O", 0.0311, 0.9118, 0.7256], ["Hf", 0.5227, 0.3366, 0.6942], ["Hf", 0.0452, 0.752, 0.6992], ["O", 0.1399, 0.8099, 0.8521], ["Hf", 0.2553, 0.7185, 0.8663], ["Hf", 0.6989, 0.4598, 0.8111], ["Hf", 0.2501, 0.0593, 0.7479], ["O", 0.0117, 0.5126, 0.6672], ["O", 0.6449, 0.8454, 0.8391], ["Hf", 0.1198, 0.978, 0.8772], ["O", 0.8567, 0.5124, 0.9089], ["N", 0.1691, 0.8337, 0.9594], ["O", 0.7355, 0.7946, 0.7332], ["O", 0.8287, 0.1726, 0.9615], ["O", 0.9565, 0.307, 0.9087], ["Hf", 0.7897, 0.3257, 0.9351], ["O", 0.7174, 0.3302, 0.7774], ["O", 0.574, 0.2381, 0.8258], ["O", 0.8701, 0.6412, 0.7305], ["O", 0.9778, 0.8232, 0.9025], ["Al", 0.0001, 0.0454, 0.7063], ["O", 0.2858, 0.4609, 0.905], ["O", 0.0885, 0.5115, 0.8576], ["O", 0.4333, 0.7806, 0.7275], ["O", 0.3365, 0.1844, 0.9623], ["O", 0.7112, 0.3621, 0.7186], ["Hf", 0.2848, 0.6491, 0.7609], ["Al", 0.5717, 0.9263, 0.8634], ["O", 0.2865, 0.9339, 0.7194], ["Hf", 0.3303, 0.3039, 0.9289], ["O", 0.4484, 0.835, 0.8943], ["Hf", 0.8947, 0.7912, 0.7645], ["Hf", 0.3465, 0.8964, 0.9306], ["O", 0.0073, 0.0328, 0.8421], ["O", 0.57, 0.5217, 0.7854], ["O", 0.6586, 0.8124, 0.9623], ["O", 0.6633, 0.3056, 0.6653], ["Hf", 0.6771, 0.4926, 0.8834], ["O", 0.9223, 0.2752, 0.8285], ["Hf", 0.1652, 0.5094, 0.9346], ["Al", 0.5908, 0.1526, 0.7914], ["N", 0.9872, 0.4978, 0.9589], ["Hf", 0.8593, 0.3271, 0.8676], ["O", 0.5085, 0.0005, 0.6689], ["Hf", 0.4023, 0.4075, 0.7569], ["Al", 0.3421, 0.4357, 0.8686], ["O", 0.0456, 0.4433, 0.775], ["Hf", 0.0405, 0.2625, 0.7506], ["Hf", 0.1668, 0.5046, 0.692], ["O", 0.4255, 0.2446, 0.7343], ["O", 0.27, 0.0867, 0.8377], ["O", 0.8183, 0.667, 0.963], ["N", 0.3153, 0.0209, 0.8992], ["O", 0.1074, 0.9145, 0.7826], ["O", 0.796, 0.8797, 0.7884], ["O", 0.3688, 0.6016, 0.8484], ["O", 0.4967, 0.0023, 0.9618], ["O", 0.3602, 0.1929, 0.6678], ["Hf", 0.2568, 0.9058, 0.8123], ["O", 0.6073, 0.0485, 0.7249], ["O", 0.218, 0.325, 0.8396], ["Hf", 0.1273, 0.4373, 0.8184], ["O", 0.5334, 0.5012, 0.6654], ["O", 0.4987, 0.7636, 0.7804], ["N", 0.4436, 0.3455, 0.8849], ["O", 0.8402, 0.1671, 0.6649], ["Hf", 0.7491, 0.2122, 0.698], ["Hf", 0.9898, 0.1535, 0.9356], ["N", 0.1572, 0.3228, 0.9581], ["O", 0.6183, 0.5555, 0.8423], ["O", 0.3212, 0.6567, 0.6673], ["O", 0.3169, 0.5053, 0.7896], ["O", 0.6645, 0.6341, 0.9087], ["O", 0.2436, 0.4589, 0.7344], ["O", 0.2247, 0.703, 0.8018], ["O", 0.8123, 0.4766, 0.849], ["O", 0.152, 0.1806, 0.7279], ["O", 0.5368, 0.507, 0.7208], ["Al", 0.4364, 0.9232, 0.7053], ["O", 0.4971, 0.4963, 0.9611], ["Hf", 0.4649, 0.1682, 0.8696], ["Hf", 0.6534, 0.9132, 0.7525], ["Hf", 0.6865, 0.6803, 0.6933], ["O", 0.1367, 0.1504, 0.9068], ["O", 0.3173, 0.6566, 0.9615], ["O", 0.0022, 0.0082, 0.6683], ["O", 0.9422, 0.3441, 0.7211], ["Al", 0.6538, 0.6605, 0.9468], ["Hf", 0.9886, 0.6975, 0.934], ["O", 0.8772, 0.0789, 0.7292], ["O", 0.0288, 0.178, 0.7924], ["O", 0.1636, 0.3486, 0.6675]]}, "definitions": "The barrier for holes is the channel's valence edge less the insulator's, and that for electrons is the insulator's conduction edge less the channel's. By our own rule, the glass's valence edge passes over one filled level for every 20 anions, which in oxides usually puts it 0.2 to 0.7 eV under the highest, and with nitrogen can put it further. Its conduction edge passes over up to as many empty levels that are spread over fewer than ten atoms.", "run_times": ["r²SCAN and HSE06 on the channel's crystal (8 atoms): 8 s on 16 vCPUs (Intel Xeon).", "melt, quench and vibrations of the glass with PET-MAD, 6 runs (104 atoms): 1,847 to 2,560 s each on 4 vCPUs (AMD EPYC).", "r²SCAN relaxation of the glass in the DFT code, 6 runs (104 atoms): 311 to 890 s each on 16 vCPUs (Intel Xeon).", "levels of the glass in the DFT code, once with HSE06 and twice with dielectric-dependent PBE0, 6 runs (104 atoms): 558 to 690 s each on 16 vCPUs (Intel Xeon).", "melt and quench of the insulator on the channel with PET-MAD, 10 runs (278 atoms): 797 to 2,827 s each on 16 vCPUs (AMD EPYC, Intel Xeon).", "r²SCAN relaxation of the stack in the DFT code, 10 runs (374 atoms): 244 to 750 s each on 16 vCPUs (Intel Xeon)."]}